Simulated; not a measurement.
{"formula": "SrPd3In2", "space_group": "P6_3/mmc", "property": "orbital make-up of the electronic states", "method": {"name": "r²SCAN, with Löwdin's projections of the states", "program": "our DFT code", "known_error": "In our tests on 61 crystals, our DFT code and VASP agreed within 0.05 eV on a centre and 1 point on a share nine times in ten, but another choice of orbitals often changes a share by 10 to 60% of itself, and typically moves a centre by 0.1 eV, or by 0.3 for an early metal's d and 0.7 for a metal's p."}, "notes": ["Our DFT code projects the states on free atoms' orbitals, made orthogonal by Löwdin's method, and our own script averages over energy, so counts and shares are approximate.", "A shell's centre is the mean energy of the middle 80% of its filled states, over all its element's atoms, and its marks are the means around their 10% and 90% points. Its count includes its share of the bonds, so a formally empty shell has one too.", "Energies are from the Fermi level, and states are counted down to −12 eV, or −17 for In 5s and In 5p. A shell may have gaps between its marks, so its centre is a mean and needn't be a level. Weight in a distant band can pull a mark far out, and the centre too.", "Densities of states are of both spins, and are converged to about 5%, except beside narrow peaks and in dips. Those at the Fermi level are averaged over about 0.1 eV, so beside a steep edge they take in its tail.", "The rest of the states lies in shells that aren't named, such as most elements' outer s, or in no orbital, as between the atoms. Most metals' empty p shells aren't projected on, so their neighbours' counts and shares take in part of that weight.", "The empty d shell of Sr is projected on for the shares, and not for the counts.", "The d shell of Sr is wide enough to take in part of the neighbours' states, so its weight at the Fermi level can be too high.", "These states are calculated without spin–orbit coupling, which would split In 5p."], "caution": "The crystal's structure or ground state is in some doubt; see the notes after the results.", "structure": {"cell": {"a": 4.595, "c": 13.92}, "sites": [["Sr", "2b", 0, 0, 0.25], ["Pd", "2a", 0, 0, 0], ["Pd", "4f", "1/3", "2/3", 0.1151], ["In", "4f", "1/3", "2/3", 0.5799]], "relaxed_in": "r²SCAN", "starting_structure": "a calculated one from the Alexandria database"}, "values": {"filled_shells": {"Pd 4d": {"electrons_per_atom": 9.4, "centre_eV": -2.93, "lower_mark_eV": -4.2, "upper_mark_eV": -1.9}, "In 5s": {"electrons_per_atom": 1.2, "centre_eV": -5.8, "lower_mark_eV": -7.9, "upper_mark_eV": -1.4}, "In 5p": {"electrons_per_atom": 2.1, "centre_eV": -2.81, "lower_mark_eV": -5.7, "upper_mark_eV": -0.4}}, "states_at_the_fermi_level_per_eV_per_atom": 0.43, "mean_states_per_eV_per_atom_in_ranges_from_the_fermi_level": {"−1.5 to 0 eV": 0.39, "−0.3 to 0 eV": 0.46, "0 to 0.3 eV": 0.41, "0 to 1.5 eV": 0.4}, "shares_at_the_fermi_level_percent": {"In 5p": 39, "Pd 4d": 26, "Sr 4d": 16, "In 5s": 6, "the rest": 14}, "states_at_the_fermi_level_per_eV_per_atom_of_its_element": {"Sr 4d": 0.41, "Pd 4d": 0.22, "In 5s": 0.08, "In 5p": 0.51}}, "ground_state": {"method": "r²SCAN", "program": "our DFT code", "energy_above_hull_meV_per_atom": 64, "magnetic_order": "none"}, "notes_on_the_results": {"notes": ["Within 1.5 eV of the Fermi level the density of states, per eV and atom and averaged over about 0.1 eV, is highest (0.48) at −0.30 eV. Within 1.5 eV of the Fermi level it is lowest (0.29) at the lower end of that range.", "The remaining notes are on the crystal's structure and ground state.", "The crystal lies 64 meV per atom above another structure of this formula, one from our own calculations in space group P6mm."]}, "run_times": {"this_property": ["Our DFT code, r²SCAN single point with density of states, 2 runs (12 atoms, 243 k-points, 1,445-point k-mesh for the density of states): 29 to 36 s each on 16 vCPUs (Intel Xeon).", "Of these, the runs added for the analysis of the shells (methods run: r²SCAN) used 7.7 vCPU-minutes.", "Of these, the runs added for the analysis of the Fermi level (methods run: r²SCAN) used 9.6 vCPU-minutes.", "A calculation may also rest on runs that weren't added for it."]}}